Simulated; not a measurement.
{"formula": "Mg2Fe3O8", "space_group": "C2/m", "property": "relaxed structure and formation energy", "method": {"name": "r²SCAN+U (U = 2.5 eV on Fe)", "program": "dft", "known_error": "On oxides and halides with a U in our tests, it missed measured formation enthalpies by 0.03 eV per atom and volumes by 1% on average. Its competing phases and elements may have used any of our builds. Put on one zero, their energies agreed within 0.13 meV per atom in nine of ten, but about one magnetic run in fifty ended in another state."}, "notes": ["A learned potential took the relaxation's first steps, and DFT finished it. No distortion of lower symmetry was looked for, except any that an order of spins or orbitals brings, so the crystal may be unstable against one.", "The hull is built from a list of measured and predicted phases of these elements, in the same method. Most of those were relaxed by a learned potential and then loosely by DFT, which in a few left the potential's cell as it was.", "The energies of the metals with a U, and of O₂, F₂ and Cl₂, each have a shift that is fitted to measured formation enthalpies.", "The states at the Fermi level are averaged over about 0.1 eV.", "A label such as Fe1 counts that element's sites, in the structure's order.", "The formation energy is relative to hcp Mg, Fe's fitted energy and O₂'s fitted energy.", "The relaxed crystal is itself among the listed phases, one from the Materials Project.", "r²SCAN+U can choose the wrong magnetic order, or give one to a crystal that really has none."], "caution": "Some of these results are doubtful; see the notes after them.", "structure": {"cell": {"a": 10.253, "b": 5.78, "c": 4.937, "beta": 111.61}, "sites": [["Mg", "4i", 0.2767, 0, 0.8491], ["Fe", "2a", 0, 0, 0], ["Fe", "4h", 0, 0.262, 0.5], ["O", "4i", 0.11, 0, 0.4295], ["O", "4i", 0.3927, 0, 0.5755], ["O", "8j", 0.1146, 0.2342, 0.8853]], "relaxed_in": "r²SCAN+U (U = 2.5 eV on Fe)", "before_relaxation": {"source": "a calculated one from the Alexandria database", "space_group": "C2/m", "cell": {"a": 10.219, "b": 5.776, "c": 4.843, "beta": 109.63}, "sites": [["Mg", "4i", 0.2787, 0, 0.8441], ["Fe", "2a", 0, 0, 0], ["Fe", "4h", 0, 0.2585, 0.5], ["O", "4i", 0.1061, 0, 0.4118], ["O", "4i", 0.3921, 0, 0.5655], ["O", "8j", 0.1131, 0.226, 0.8973]]}}, "values": {"formation_energy_eV_per_atom": -1.785, "energy_above_hull_meV_per_atom": 155, "band_gap_eV": 0.0, "states_at_fermi_level_per_eV_per_atom": 0.17, "unenhanced_sommerfeld_coefficient_mJ_per_K2_per_mol_of_atoms": 0.4, "density_g_per_cm3": 4.2, "volume_Å3_per_atom": 10.46, "magnetic_order": "ferrimagnetic", "kind_of_order_is_decided_in_this_method": true, "net_moment_μB_per_formula_unit": 2.0, "dimensions_of_bonding": 3, "is_polar": false, "nearest_neighbours_Å": {"Fe–O": 1.84, "Mg–O": 2.06}, "neighbours": {"Mg": "6 O at 2.06 to 2.20 Å [MgO₆ trigonal prism]", "Fe1": "6 O (2 at 2.00 and 4 at 2.01 Å) [FeO₆ octahedron, angles 82 to 98°]", "Fe2": "6 O (2 at 1.84, 2 at 1.88 and 2 at 1.99 Å) [FeO₆ octahedron, angles 81 to 96°]", "O1": "3 Fe (2 at 1.99 and 1 at 2.00 Å) and 1 Mg at 2.15 Å", "O2": "2 Fe at 1.88 Å (94° apart) and 1 Mg at 2.10 Å", "O3": "2 Fe at 1.84 and 2.01 Å and 2 Mg at 2.06 and 2.20 Å"}, "shortest_distances_of_other_pairs_Å": {"Fe–Fe": 2.75, "Mg–Fe": 3.12, "Mg–Mg": 3.39}, "lowest_mixture_of_other_formulas": [{"formula": "MgFe2O4", "space_group": "P4_122", "share_of_atoms": 0.808, "formation_energy_eV_per_atom": -2.111, "structure_is_from": "the Materials Project"}, {"formula": "O2", "share_of_atoms": 0.115}, {"formula": "MgO", "space_group": "Fm-3m", "share_of_atoms": 0.077, "formation_energy_eV_per_atom": -3.047, "structure_is_from": "the Materials Project"}], "energy_above_that_mixture_meV_per_atom": 155}, "notes_on_the_results": {"notes": ["Through its 6 O, Mg shares edges with 2 Mg and 3 Fe, and corners with 7 Fe. Through its 6 O, Fe1 shares edges with 2 Mg and 4 Fe, and corners with 6 Mg. Through its 6 O, Fe2 shares edges with 2 Mg and 4 Fe, and corners with 4 Mg.", "Learned potentials relaxed some other structures of this formula and put them higher, and DFT didn't calculate them, so one may still be lower. The nearest is in space group P6_3mc, and is estimated to lie about 25 meV per atom higher.", "Occupations of the d shells' natural orbitals, out of 1 for each spin, with U = 2.5 eV on Fe: Fe1, majority 1.00 × 3, 0.99, 0.98 and minority 0.28, 0.26, 0.09 × 2, 0.08; Fe2, majority 0.99 × 3, 0.88, 0.71 and minority 0.39, 0.36, 0.20 × 2, 0.11.", "The electrons with a U may settle in several states, and this is the lowest that a search found in this cell.", "It has no gap, as the valence and conduction bands overlap, by at least 0.67 eV.", "The crystal comes out as a metal with its U, which suits insulators: a U favours moments, and an order of charges or orbitals that would open a gap can be missed."]}, "run_times": {"relaxation_and_ground_state": ["The learned potential PET-OMat, first guess at the structure, which DFT may not use (13 atoms): 9 s on 4 vCPUs (Intel Xeon).", "r²SCAN+U single point, 19 runs (13 atoms, spin-polarised): from 9 s (48 k-points, light settings) to 21 s (144 k-points, light settings) on 4 vCPUs (AMD EPYC), summing to 4.9 min.", "r²SCAN+U single point, 15 runs (spin-polarised): from 8 s (26 atoms, 72 k-points, light settings) to 44 s (26 atoms, 375 k-points) on 16 vCPUs (AMD EPYC), summing to 4.0 min.", "r²SCAN+U search for the lowest filling of the orbitals, 3 runs (13 atoms, 24 k-points, spin-polarised, light settings): 10 s to 4.0 min each on 4 vCPUs (AMD EPYC), summing to 4.5 min.", "r²SCAN+U relaxation, 4 runs (spin-polarised): from 23 s (13 atoms, 135 k-points, 7 steps) to 51 s (26 atoms, 160 k-points, 6 steps) on 16 vCPUs (AMD EPYC), summing to 2.2 min.", "r²SCAN+U single point (13 atoms, 135 k-points, light settings): 14 s on 4 vCPUs (AMD EPYC).", "r²SCAN+U single point with band energies, 4 runs (13 atoms, 750 k-points, spin-polarised): from 24 s (bands at 21 k-points) to 38 s (bands at 453 k-points) on 16 vCPUs (AMD EPYC), summing to 2.0 min.", "Together these used 2.8 vCPU-hours."]}}